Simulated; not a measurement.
{"formula": "TiTaZn4", "space_group": "F-43m", "property": "magnetic ground state among collinear orders", "method": {"name": "r²SCAN", "program": "dft", "known_error": "On metals with no moment on V to Ni or in an f shell in our tests, it told rightly whether a magnet has a net moment or is an antiferromagnet in 4 of 7, gave moments to 7 of 18 that have no magnetic order, and made weak magnets' moments several times too large. Its competing phases and elements may have used any of our builds. Put on one zero, their energies agreed within 0.13 meV per atom in nine of ten, but about one magnetic run in fifty ended in another state."}, "notes": ["The moments are spins alone, and a site's is that within a sphere whose radius is about 0.4 of its atom's shortest bond.", "The values with spin–orbit coupling rest on a further run, with no atom moved and the spins started along c. All the others leave it out.", "r²SCAN can give a metal moments that are too large, or that the real one lacks, and can choose the wrong order."], "caution": "Some of these results are doubtful; see the notes after them.", "values": {"magnetic_order": "antiferromagnetic", "kind_of_order_is_decided_in_this_method": true, "net_moment_μB_per_formula_unit": 0.0, "site_moments_μB": {"Ti": [0.82, -0.82], "Ta": [0.52, -0.52]}, "with_spin_orbit": {"sizes_of_spin_moments_μB": {"Ti": 0.76, "Ta": 0.47}}, "without_it_on_the_same_k_points": {"sizes_of_spin_moments_μB": {"Ti": 0.77, "Ta": 0.49}}, "list_of_orders": [{"order": "the ground state's order (spins opposed in 1/4 of the Ta–Ti pairs at 3.05 Å and half of the Ta–Ta pairs at 4.99 Å)", "energy_meV_per_magnetic_atom": -31}, {"order": "spins opposed in half of the Ta–Ti pairs at 3.05 Å and 2/3 of the Ta–Ta pairs at 4.99 Å (0.6 μB on Ti and 0.3 μB on Ta)", "energy_meV_per_magnetic_atom": -6.0}, {"order": "parallel spins (0.3 to 0.9 μB on Ti and 0.2 μB on Ta)", "energy_meV_per_magnetic_atom": -5.5}, {"order": "parallel spins (0.6 μB on Ti and 0.4 μB on Ta)", "energy_meV_per_magnetic_atom": 0}]}, "structure": {"cell": {"a": 7.054}, "sites": [["Ti", "4a", 0, 0, 0], ["Ta", "4c", 0.25, 0.25, 0.25], ["Zn", "16e", 0.6249, 0.6249, 0.6249]], "relaxed_in": "r²SCAN", "starting_structure": "a calculated one from the Alexandria database"}, "ground_state": {"method": "r²SCAN", "program": "dft", "energy_above_hull_meV_per_atom": 58}, "notes_on_the_results": {"notes": ["By their coarse meshes of k-points, the list's energies can be several meV off.", "Spins are opposed in 1/4 of the Ta–Ti pairs at 3.05 Å. The spins form (111) layers 1.0 to 3.1 Å apart, two up and two down.", "This is the lowest state found from eight collinear starts. The list's distances and energies, per Ti or Ta atom, are from rougher runs with fewer k-points, on the structure relaxed from parallel spins. With the two compared states relaxed and with the full k-points, this state lies 23 meV per Ti or Ta atom below parallel spins. The list leaves out the state without moments, which lies at +2.1.", "In its magnetic order, a distortion strains the crystal by up to 0.8% and shifts atoms by up to 0.03 Å, which is averaged out in the structure that is given."]}}